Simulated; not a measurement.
{"molecule": "NbCl4(OSiMe3)", "what": "The cross section and rate for the ionisation of tetrachloro(trimethylsiloxo)niobium by electrons, with its polarisability, in the gas", "formula": "C3H9Cl4NbOSi", "ligands": {"OSiMe3": "trimethylsiloxo"}, "about": "Each species is calculated as one molecule in vacuum, in its lowest form found. Molecules are chosen to fill series, and some have never been made.", "series": ["The ions of NbCl4X, in the gas"], "method": {"structure": "The lowest form found of the neutral, a singlet, from starts that the learned potential OrbMol-v2 proposed. It was relaxed in ωB97X-D3(BJ), in PySCF.", "cross_section": "The binary-encounter-Bethe (BEB) model of Kim and Rudd (Phys. Rev. A 50, 3954), a formula with no fitted constant, on the binding and kinetic energies of Hartree–Fock orbitals from PySCF 2.15.1. Those are in def2-TZVP. The level with the largest share (80%) of the orbital that ωB97X-D3(BJ)'s ion lacks is moved to ωB97M-V's vertical ionisation energy, as is any that lies above that, and the others keep Hartree–Fock's energies, which are often too deep. The rates depend strongly on those levels, so they're rougher than the peak. It's the total over all the ions that a collision gives, but leaves out excitation followed by autoionisation. Orbitals of like energies are listed together. Atoms beyond Ne have that basis uncontracted, and SBKJC core potentials, after Huo and Kim (Chem. Phys. Lett. 319, 576). Ionisation from those cores is left out.", "on_G₀W₀'s_levels": "The same sum, on ωB97X-D3(BJ)'s orbitals in that basis, with their binding energies from PySCF's G₀W₀ (density-fitted, by analytic continuation), and with no level moved. Each estimates a band of the photoelectron spectrum, without spin–orbit coupling, though beyond about 20 eV a real band often breaks up into satellites. Levels that DFT puts deeper than 40 eV only keep DFT's energies, and are marked so. A level's make-up is Löwdin's, in the free atoms' orbitals.", "dipole_and_polarisability": "ωB97M-V without its VV10 term, in PySCF, with all electrons in x2c-TZVPPall and diffuse functions. The polarisability is the electronic part alone, from the dipole in small static fields."}, "checks_against_measurements": ["On 1 measured peak cross section of a transition metal's compound, BEB on Hartree–Fock's levels is off by 0.30 Å² (2.0%), but that is too few to judge. BEB on G₀W₀'s levels is off by 9.7%.", "The rates, and the cross sections away from the peak, aren't checked.", "On 23 measured first photoelectron bands of transition metals' compounds (mostly closed shells), G₀W₀ is off by a mean of 0.25 eV (2.6%) and at most 0.7 eV, which passes the limit of 5% that was set beforehand. Their deeper levels aren't checked.", "On 16 measured polarisabilities (of hydrides, halides, three metallocenes and OsO4), ωB97M-V is off by a mean of 0.31 Å³ (3.6%), which passes the limit of 6% that was set beforehand, as do its trends. It had no case like this one, so this counts as unchecked."], "vertical_ionisation_energy_eV": {"ωB97M-V": 10.56, "PBE0-D3(BJ)": 10.04, "r²SCAN-D4": 9.66, "B2GP-PLYP-D3(BJ)": 10.44}, "Hartree–Fock_orbitals_[binding_eV,kinetic_eV,electrons]": [[11.6, 26.1, 2, "moved to the ionisation energy"], [12.1, 27.3, 4], [12.4, 27.9, 6], [12.8, 26.2, 2], [13.1, 23.8, 2], [13.6, 22.4, 2], [14.1, 24.3, 2], [14.3, 29.6, 2], [14.8, 21.7, 2], [15.2, 27.5, 8], [15.4, 27.8, 4], [15.8, 26.0, 4], [16.6, 25.1, 2], [17.2, 45.5, 4], [20.2, 48.4, 2], [25.8, 33.0, 4], [26.9, 29.6, 2], [29.2, 16.1, 6], [29.9, 14.8, 2], [36.6, 76.1, 2], [50.9, 45.8, 6], [80.5, 31.3, 2], [305.4, 435.9, 6], [561.2, 794.4, 2]], "BEB_cross_section_Å²": {"12 eV": 0.189, "15 eV": 2.32, "20 eV": 8.85, "30 eV": 18.1, "50 eV": 25.9, "70 eV": 27.6, "100 eV": 26.9, "200 eV": 21.3, "500 eV": 12.5, "1000 eV": 7.54}, "its_peak": {"eV": 75, "Å²": 27.6}, "BEB_rate_coefficient_for_Maxwellian_electrons_m³_per_s": {"kT = 2 eV": {"value": 3.4e-16, "with_the_methods'_highest_and_lowest_ionisation_energies": [3.4e-16, 4.1e-16]}, "kT = 3 eV": {"value": 3.7e-15, "with_the_methods'_highest_and_lowest_ionisation_energies": [3.7e-15, 4.1e-15]}, "kT = 5 eV": {"value": 3e-14, "with_the_methods'_highest_and_lowest_ionisation_energies": [3e-14, 3.1e-14]}, "kT = 10 eV": {"value": 1.8e-13, "with_the_methods'_highest_and_lowest_ionisation_energies": [1.8e-13, 1.8e-13]}}, "on_G₀W₀'s_levels": {"G₀W₀_levels_[binding_eV,kinetic_eV,electrons,make-up]": [[10.6, 26.4, 2, "100% Cl 3p"], [11.1, 27.5, 4, "86% Cl 3p"], [11.3, 28.6, 4, "75% Cl 3p"], [11.5, 31.1, 2, "46% C 2p, 28% Cl 3p"], [11.9, 25.8, 4, "65% Cl 3p, 22% C 2p"], [12.4, 23.1, 2, "90% Cl 3p"], [12.7, 25.6, 2, "84% Cl 3p"], [12.9, 31.2, 2, "68% Cl 3p"], [13.5, 23.5, 2, "58% Cl 3p, 20% Nb 4d"], [14.0, 28.9, 6, "44% Cl 3p, 21% C 2p"], [14.1, 26.5, 2, "49% C 2p, 33% H 1s"], [14.1, 29.7, 4, "40% C 2p, 24% H 1s"], [14.8, 27.4, 4, "55% C 2p, 31% H 1s"], [15.1, 41.5, 4, "48% O 2p"], [15.4, 25.7, 2, "53% C 2p, 20% H 1s"], [17.7, 47.0, 2, "53% O 2p"], [22.8, 33.9, 4, "52% C 2s, 36% H 1s"], [23.7, 30.2, 2, "48% C 2s, 31% H 1s"], [24.4, 16.2, 6, "92% Cl 3s"], [25.0, 14.9, 2, "83% Cl 3s"], [30.4, 76.6, 2, "75% O 2s"], [45.1, 45.4, 6, "96% Nb 4p", "DFT's"], [70.4, 31.3, 2, "97% Nb 4s", "DFT's"], [279.5, 435.5, 6, "99% C 1s", "DFT's"], [524.7, 793.8, 2, "100% O 1s", "DFT's"]], "BEB_cross_section_Å²": {"12 eV": 0.585, "15 eV": 4.2, "20 eV": 12.1, "30 eV": 22.6, "50 eV": 30.8, "70 eV": 32.3, "100 eV": 31.1, "200 eV": 24.2, "500 eV": 14.0, "1000 eV": 8.44}, "its_peak": {"eV": 71, "Å²": 32.3}, "BEB_rate_coefficient_for_Maxwellian_electrons_m³_per_s": {"kT = 2 eV": 5.9e-16, "kT = 3 eV": 5.7e-15, "kT = 5 eV": 4.1e-14, "kT = 10 eV": 2.2e-13}, "agreement": "Its first level, at 10.59 eV, is within 1% of ωB97M-V's vertical ionisation energy without its spin–orbit shift. Its peak is 17% above that on Hartree–Fock's levels, and its rate at kT = 3 eV is 54% above theirs."}, "in_ωB97M-V": {"dipole_moment_D": 4.76, "mean_polarisability_Å³": 25.1}, "atoms_in_ωB97X-D3(BJ)_Å": "Nb 0.000 0.000 0.000; Cl -0.241 2.277 0.093; Cl 1.683 -1.371 -0.735; Cl -0.718 0.120 -2.226; Cl 1.056 0.083 2.062; C -4.062 -0.395 -0.463; Si -2.936 -1.688 0.239; C -2.529 -3.042 -0.960; C -3.494 -2.319 1.891; O -1.450 -0.890 0.549; H -3.649 0.019 -1.396; H -4.206 0.433 0.249; H -5.050 -0.828 -0.686; H -1.790 -3.738 -0.533; H -3.435 -3.617 -1.211; H -2.116 -2.626 -1.891; H -4.452 -2.854 1.792; H -2.756 -3.015 2.319; H -3.639 -1.490 2.601", "run_times": ["ωB97X-D3(BJ) relaxations of a neutral species, with its vibrations, and its single points in four functionals and with spin–orbit coupling, and its ions at that structure, its Hartree–Fock orbitals and its dipole in small fields, in PySCF (19 atoms): 1,976 s on 16 vCPUs (Intel Xeon).", "ωB97X-D3(BJ) single points of a neutral and its cation, with the neutral's Hartree–Fock orbitals and G0W0 levels, in PySCF (19 atoms): 439 s on 16 vCPUs (Intel Xeon)."]}